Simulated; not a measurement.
{"formula": "Li3Y3VS8", "space_group": "R-3m", "property": "effective masses", "method": {"name": "r²SCAN without spin–orbit coupling or phonons, as the bare bands' conductivity masses, averaged over each edge's carriers at 300 K", "program": "The DFT code and BoltzTraP2 26.3.1"}, "notes": ["A carrier's mass is the harmonic mean over directions.", "The distance to the next band is the least at one k-point, among the states within 0.1 eV of the edge.", "The masses are averaged over magnetic domains.", "The moments are held in their order, which a real crystal may have lost at 300 K. Another order, even of nearly the same energy, can halve or double a heavy mass.", "The magnetic cell is 4 times as large as the crystal's primitive cell. That folds the bands, so the next band can be the same one, brought from another wavevector.", "The remaining notes are on the crystal's structure and ground state.", "r²SCAN can choose the wrong magnetic order, or give one to a crystal that really has none."], "caution": "Some of these results are doubtful; see the notes after them.", "values": {"electron_mass_mₑ": 11, "electron_masses_by_direction_mₑ": {"in the ab plane": 8.3, "along c": 24}, "electron_density_of_states_mass_mₑ": 7.7, "effective_density_of_conduction_states_at_300_K_per_cm3": 5.4e+20, "distance_to_the_next_conduction_band_of_its_spin_eV": 0.0, "hole_mass_mₑ": 20, "hole_masses_by_direction_mₑ": {"in the ab plane": 18, "along c": 24}, "hole_density_of_states_mass_mₑ": 9.1, "effective_density_of_valence_states_at_300_K_per_cm3": 6.9e+20, "distance_to_the_next_valence_band_of_its_spin_eV": 0.0}, "structure": {"cell": {"a": 7.653, "c": 18.374}, "sites": [["Li", "9d", 0.5, 0, 0.5], ["Y", "9e", 0.5, 0, 0], ["V", "3a", 0, 0, 0], ["S", "6c", 0, 0, 0.2488], ["S", "18h", 0.1503, 0.8497, 0.0776]], "relaxed_in": "r²SCAN", "starting_structure": "a calculated one from the Alexandria database"}, "ground_state": {"method": "r²SCAN", "program": "dft", "energy_above_hull_meV_per_atom": 59, "magnetic_order": "antiferromagnetic", "kind_of_order_is_decided_in_this_method": false}, "notes_on_the_results": {"notes": ["The gap of these bands, 0.64 eV, is well under HSE06's, 1.64, but HSE06 can overstate the gaps of such compounds, so either may be the nearer.", "The remaining notes are on the crystal's structure and ground state.", "The magnetic order is undecided, since the states that were compared may fill their orbitals differently.", "In its magnetic order, a distortion shifts atoms by up to 0.02 Å, which is averaged out in the structure that is given.", "Without a U, the gap in r²SCAN of a compound with moments on an open d shell can be several times too narrow."], "on_the_method": {"known_error": "We have no test on magnets or on bands as narrow as its electrons' and holes', whose masses depend strongly on the functional, and whose real carriers often hop as small polarons."}}, "run_times": {"this_property": ["r²SCAN single point with band energies, 10 runs (60 atoms, 64 k-points, spin-polarised): from 2.3 min (bands at 7 k-points) to 20 min (bands at 107 k-points) on 16 vCPUs, summing to 81 min.", "BoltzTraP2, band interpolation and Boltzmann transport (60 atoms, 24 bands, 488 irreducible k-points): 22 s on 4 vCPUs (AMD EPYC).", "Together these used 22 vCPU-hours."]}}